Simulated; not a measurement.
{"subject": "Diffusion of one Mg adatom on W(211)", "series": ["Adatoms on W(211), in which the adatom changes", "Mg adatoms on metals' bcc (211) faces, in which the substrate's metal changes"], "substrate": "The cell has W₈₄ and one adatom, in 10.93 × 13.38 Å at 90°, and is 23.1 Å high. It was cut from the bcc crystal (a = 3.154 Å in PBEsol), with close-packed rows along x, and its lowest 36 atoms are held. The clean slab was relaxed in each semilocal method, also from one random shake, which found nothing lower by over 0.02 eV. No other reconstruction was tried, whatever the real face does.", "method": {"PBEsol": "Plane-wave PAW in the DFT code, with a cutoff of 420 eV (the middle of a smooth one), 3 × 3 k-points centred on Γ, Gaussian smearing of 0.15 eV extrapolated to zero, and a dipole correction. Sites and saddles were run without spin, unless a test of each found a lower magnetic state. Each site and saddle is converged to 0.03 eV/Å on DFT's own forces, and each saddle's DFT curvature along its path is negative or nearly zero, unless a doubt says otherwise. Forces had an SCF tolerance of 1e-6 eV an atom, which is looser than the default. Each energy had the default, and the program's search for lower electronic states. In a magnetic slab that search keeps the order of the slab's moments.", "r²SCAN+rVV10": "Converged in the same way at its own lattice constant (+0.2%), with a cutoff of 450 eV. Its points began at PBEsol's, and it had no search of its own for other sites or paths.", "RPBE": "Converged in the same way at its own lattice constant (+1.4%), with a cutoff of 420 eV. Its points began at PBEsol's, and it had no search of its own for other sites or paths.", "search": "The learned potential PET-MAD-S v1.6.0, corrected to this case's 16 PBEsol points, proposed the structures. From 9 unlike places it found 1 site and traced 2 paths between sites, and 4 exchanges with one surface atom, of which DFT followed the lowest if it came within about 0.6 eV of the hops. Every energy here is DFT's, but which sites a saddle joins, and the stability of each point in other directions, rest on that corrected potential. An exchange that DFT didn't follow can still end far below the adatom's lowest site.", "left_out": "The energies have no zero-point or thermal part, and no spin–orbit coupling. The cell is neutral, and the surface has no defects but those named."}, "known_errors": ["Against 87 measured barriers on flat faces, mostly of metals, r²SCAN+rVV10's median error is 26% (0.08 eV), more often too high than too low, which misses our mark of 20%. Between cases that share an adatom or a substrate and differ by over 0.1 eV, it has the right order in 169 of 186 pairs, with a mean error of 47% of the mean difference. The measurements have errors too, and those of different laboratories sometimes differ severalfold. On the 67 that all three have, the median errors are 25% in r²SCAN+rVV10, 26% in PBEsol and 19% in RPBE.", "Against 26 measured adsorption energies of metal atoms, nearly all on metals, r²SCAN+rVV10's median error is 26% (0.53 eV; always guessing the measured median gives 15%), and it binds too strongly in 21. That misses our mark of 10%.", "A harder search from other starts, begun on another potential, was made for 24 random cases of this sort. It changed none of 31 barriers by over 0.03 eV, and 2 more had a value in only one of the searches. Rearranged structures are only met by chance, and it met one over 0.1 eV below the usual search's lowest in 1 of those cases. In one its lowest site was 1.6 eV (20%) higher.", "In 15 random cases on flat metals, two more layers with a finer k-mesh and more vacuum changed barriers by a mean of 0.01 eV (2% of their mean size) and at most 0.03 eV, and adsorption energies by a mean of 0.04 eV (1% or less of their mean size) and at most 0.14 eV. In 1 case the larger cell gave no barrier. In one more the two cells' lowest sites were unlike structures, 2.8 eV apart.", "In 11 random cases on flat metals, a wider cell changed barriers by a mean of 0.01 eV (3% of their mean size) and at most 0.07 eV, and adsorption energies by a mean of 0.04 eV (1% of their mean size) and at most 0.11 eV. In one more the two cells' lowest sites were unlike structures, 1.1 eV apart."], "meanings": "An adsorption energy is from the clean slab and the free atom, and is negative where the atom binds. A barrier for hopping is the highest saddle on the lowest route that was found from the adatom's lowest site to a copy of it, less that site's energy. A structure counts as rearranged, and not as a site, if an atom of the slab has left its place, or if the adatom lies over 2 Å below where it would touch the slab from above (by covalent radii).", "doubts": ["Some of these results are doubtful; see the notes after them."], "energies_eV": {"barrier for hopping, in the easiest direction": {"PBEsol": 0.249, "r²SCAN+rVV10": 0.243, "RPBE": 0.233}, "barrier for hopping, in any other direction": {"PBEsol": 1.123, "r²SCAN+rVV10": 1.143, "RPBE": 0.994}, "adsorption energy": {"PBEsol": -2.72, "r²SCAN+rVV10": -2.863, "RPBE": -2.158}}, "agreement_between_methods": ["The barrier for hopping spans 0.016 eV among these 3 methods, or 7% of their mean size.", "The adsorption energy spans 0.705 eV among these 3 methods, or 27% of their mean size.", "They agree on the sign of each energy that more than one of them gives."], "rates_per_second": {"about": "At 25, 100, 250 and 400 °C, for crossing one copy of that saddle from the site that its barrier counts from, by transition-state theory with no tunnelling or recrossing. Every method takes PBEsol's prefactors, which treat the adatom alone, on a held slab, as a quantum harmonic oscillator. The prefactors haven't been checked against measurements, and an error of 0.1 eV in a barrier changes a rate 49-fold at 25 °C and 5.6-fold at 400 °C.", "hopping, in the easiest direction": {"prefactor": "3.1e12, 3.1e12, 3.1e12, 3.1e12 (from vibrations of 3.0, 5.5 and 7.2 THz at the site, and 5.5 and 7.1 THz across the saddle)", "PBEsol": "1.9e8, 1.3e9, 1.2e10, 4.2e10", "r²SCAN+rVV10": "2.4e8, 1.6e9, 1.4e10, 4.7e10", "RPBE": "3.6e8, 2.2e9, 1.8e10, 5.5e10", "fastest_over_slowest": "1.9, 1.6, 1.4, 1.3"}, "hopping, in any other direction": {"prefactor": "7.5e12, 7.4e12, 7.3e12, 7.2e12 (from vibrations of 3.0, 5.5 and 7.2 THz at the site, and 2.5 and 6.6 THz across the saddle)", "PBEsol": "7.8e-7, 5.0e-3, 1.1e2, 2.8e4", "r²SCAN+rVV10": "3.6e-7, 2.7e-3, 7.1e1, 2.0e4", "RPBE": "1.2e-4, 2.8e-1, 1.9e3, 2.6e5", "fastest_over_slowest": "3.3e2, 1.0e2, 27, 13"}}, "routes_in_PBEsol": {"barrier for hopping, in the easiest direction": "The route runs along the close-packed rows. On the corrected potential the route has 1 move, of 2.7 Å, and advances by (-2.7, 0.0) Å.", "barrier for hopping, in any other direction": "The route runs across the close-packed rows. On the corrected potential the route has 1 move, of 4.5 Å, and advances by (0.0, -4.5) Å."}, "sites_and_saddles_in_PBEsol": {"lowest site": {"nearest_neighbours_A": "1 W at 2.80, 2 W at 2.90, 2 W at 3.19, 1 W at 3.26", "height_over_the_clean_slab's_outermost_atom_A": 1.54, "most_displaced_atom_of_the_slab": "W, by 0.06 Å", "adatom's_Bader_charge_e": 1.18, "adatom's_Hirshfeld_moment_muB": 0.0, "change_in_the_work_function_eV": -0.16, "atoms_around_the_adatom_A": "Mg 0.00 0.00 0.00; W 0.80 0.00 -2.69; W -0.97 -2.26 -1.53; W -0.97 2.26 -1.53; W 1.74 -2.20 -1.52; W 1.74 2.20 -1.52; W -1.95 0.00 -2.61"}, "saddle of the hop in the easiest direction": {"energy_over_the_lowest_site_eV": 0.249, "nearest_neighbours_A": "2 W at 2.83, 1 W at 2.85", "height_over_the_clean_slab's_outermost_atom_A": 1.65, "most_displaced_atom_of_the_slab": "W, by 0.05 Å", "adatom's_Bader_charge_e": 1.13, "adatom's_Hirshfeld_moment_muB": 0.0, "change_in_the_work_function_eV": -0.19, "adatom's_rough_share_of_the_motion_along_the_path": 0.98, "atoms_around_the_adatom_A": "Mg 0.00 0.00 0.00; W 0.36 2.27 -1.66; W 0.36 -2.27 -1.66; W -0.63 0.00 -2.78; W 2.10 0.00 -2.73; W -2.33 2.22 -1.62; W -2.33 -2.22 -1.62; W 3.07 2.22 -1.63; W 3.07 -2.22 -1.63"}, "saddle of the hop in another direction": {"energy_over_the_lowest_site_eV": 1.123, "nearest_neighbours_A": "1 W at 2.83, 1 W at 2.87", "height_over_the_clean_slab's_outermost_atom_A": 2.5, "most_displaced_atom_of_the_slab": "W, by 0.03 Å", "adatom's_Bader_charge_e": 0.76, "adatom's_Hirshfeld_moment_muB": 0.0, "change_in_the_work_function_eV": -0.47, "adatom's_rough_share_of_the_motion_along_the_path": 1.0, "atoms_around_the_adatom_A": "Mg 0.00 0.00 0.00; W -1.33 0.02 -2.50; W 1.41 0.02 -2.50; W 0.41 -2.21 -3.60; W 0.41 2.25 -3.60; W -4.06 0.02 -2.48; W 4.12 0.02 -2.48"}}, "clean_surface": {"work_function_eV": {"PBEsol": 4.35, "r²SCAN+rVV10": 4.4, "RPBE": 4.12}, "top_layer's_d_band_centre_from_the_Fermi_level_eV": {"PBEsol": {"W": -0.02}}, "largest_Hirshfeld_moment_of_an_atom_muB": {"PBEsol": 0.0, "r²SCAN+rVV10": 0.44, "RPBE": 0.0}}, "free_atom": {"moment_muB": {"PBEsol": 0.0, "r²SCAN+rVV10": 0.0, "RPBE": 0.0}}, "notes_on_the_results": {"doubts": ["For the saddle of the hop in the easiest direction, saddle of the hop in another direction and clean slab, the program warned in r²SCAN+rVV10 that it couldn't confirm the electronic state as the lowest.", "The clean slab is magnetic in r²SCAN+rVV10 (up to 0.44 μB on an atom), but not in PBEsol and RPBE. That magnetism may be an error of the functional, which its values then carry."]}, "run_times": ["r²SCAN+rVV10 relaxation of a bulk metal in the DFT code (1 atoms): 9 s on 8 vCPUs (AMD EPYC).", "r²SCAN+rVV10 relaxation of a clean slab (84 atoms): 4,214 s on 16 vCPUs (AMD EPYC).", "PBEsol relaxation of a bulk metal in the DFT code (1 atoms): 8 s on 8 vCPUs (AMD EPYC).", "PBEsol relaxation of a clean slab, 2 runs (84 atoms): 179 to 301 s each on 16 vCPUs (AMD EPYC).", "search for sites and paths on the learned potential PET-MAD-S v1.6.0 (85 atoms): 197 s on 8 vCPUs (Intel Xeon).", "PBEsol single points that steer the search in the DFT code, 3 runs (85 atoms): 10 to 19 s each on one H100.", "search for sites and paths on the learned potential PET-MAD-S v1.6.0, corrected to the DFT points so far, 2 runs (85 atoms): 314 to 395 s each on 8 vCPUs (AMD EPYC).", "PBEsol points that settle a minimum, and its search for lower states, in the DFT code (85 atoms): 39 s on one H100.", "PBEsol points that settle a saddle, and its search for lower states, in the DFT code, 2 runs (85 atoms): 34 to 40 s each on one H100.", "PBEsol single point of a clean slab, with the search for lower states, in the DFT code (84 atoms): 324 s on 16 vCPUs (AMD EPYC).", "PBEsol states of a free atom in the DFT code (1 atoms): 6 s on 8 vCPUs (AMD EPYC).", "PBEsol single points for the adatom's vibrations in the DFT code, 3 runs (85 atoms): 23 to 38 s each on one H100.", "r²SCAN+rVV10 single point of a clean slab, with the search for lower states, in the DFT code (84 atoms): 3,521 s on 16 vCPUs (AMD EPYC).", "r²SCAN+rVV10 states of a free atom in the DFT code (1 atoms): 36 s on 8 vCPUs (AMD EPYC).", "r²SCAN+rVV10 points that settle a minimum, and its search for lower states, in the DFT code (85 atoms): 114 s on one H100.", "r²SCAN+rVV10 points that settle a saddle, and its search for lower states, in the DFT code, 2 runs (85 atoms): 122 to 198 s each on one H100.", "RPBE relaxation of a bulk metal in the DFT code (1 atoms): 7 s on 8 vCPUs (AMD EPYC).", "RPBE relaxation of a clean slab, 2 runs (84 atoms): 270 to 388 s each on 16 vCPUs (AMD EPYC).", "RPBE single point of a clean slab, with the search for lower states, in the DFT code (84 atoms): 469 s on 16 vCPUs (AMD EPYC).", "RPBE states of a free atom in the DFT code (1 atoms): 7 s on 8 vCPUs (AMD EPYC).", "RPBE points that settle a minimum, and its search for lower states, in the DFT code (85 atoms): 54 s on one H100.", "RPBE points that settle a saddle, and its search for lower states, in the DFT code, 2 runs (85 atoms): 37 to 38 s each on one H100."]}